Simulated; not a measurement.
{"formula": "LaAuSb2", "space_group": "P4/nmm", "property": "relaxed structure and ground state", "method": {"name": "PBEsol", "program": "dft", "in_general": "The crystal is relaxed with density functional theory in a plane-wave PAW code, using PBEsol, a GGA functional, with spin. DFT starts from a learned potential's guess (PET-MAD or PET-OMat) where that lies near the starting structure, and from the starting structure too where the guess goes far. A few collinear magnetic orders are tried wherever a moment survives, and the relaxation keeps the starting symmetry unless such an order lowers it. All this is at 0 K, for perfectly ordered crystals, without zero-point energy, spin–orbit coupling, a Hubbard U or long-range dispersion forces."}, "values": {"volume_Å3_per_atom": 25.29, "density_g_per_cm3": 9.51, "formation_energy_eV_per_atom": -0.805, "band_gap_eV": 0.0, "magnetic_order": "none"}, "structure": {"origin_choice": 2, "cell": {"a": 4.428, "c": 10.319}, "sites": [["La", "2c", 0.25, 0.25, 0.2523], ["Au", "2a", 0.75, 0.25, 0], ["Sb", "2b", 0.75, 0.25, 0.5], ["Sb", "2c", 0.25, 0.25, 0.8274]], "relaxed_in": "PBEsol", "starting_structure": "a measured one from the Crystallography Open Database", "before_relaxation": {"space_group": "P4/nmm", "origin_choice": 2, "cell": {"a": 4.436, "c": 10.432}, "sites": [["La", "2c", 0.25, 0.25, 0.2468], ["Au", "2a", 0.75, 0.25, 0], ["Sb", "2b", 0.75, 0.25, 0.5], ["Sb", "2c", 0.25, 0.25, 0.8306]]}}, "measured": ["Measured at an unlisted temperature: a = 4.436 Å and c = 10.432 Å (Journal of Alloys and Compounds 245, 5, 1996; COD 1510213). The relaxed volume is 1.4% smaller. In the measured cell, the relaxed fractional coordinates put every atom within 0.06 Å of its measured place."], "notes_on_the_results": {"notes": ["Relaxed LaAuSb₂: space group P4/nmm, 8 atoms in the primitive cell, 25.29 Å³ per atom, 9.51 g/cm³", "Neighbours: La has 8 Sb (4 at 3.24 and 4 at 3.38 Å) and 4 Au at 3.42 Å [distorted cuboctahedron]. Au has 4 Sb at 2.84 Å, 4 Au at 3.13 Å and 4 La at 3.42 Å. Sb1 has 4 Sb at 3.13 Å and 4 La at 3.38 Å. Sb2 has 4 Au at 2.84 Å and 4 La at 3.24 Å.", "Formation energy: −0.805 eV per atom, from double hcp La (space group P6_3/mmc), fcc Au (space group Fm-3m) and rhombohedral Sb (space group R-3m).", "Magnetism: no moments. No lower state came from starting with parallel spins.", "Band gap (PBEsol): none, so it is a metal. The density of states at the Fermi level, averaged over about 0.1 eV, is 0.36 per eV per atom."]}, "run_times": {"this_calculation": ["PBEsol single point, 5 runs (8 atoms): from 5 s (75 k-points, spin-polarised) to 20 s (432 k-points) on 4 vCPUs, summing to 51 s.", "PBEsol relaxation, 2 runs (8 atoms, 5 steps): 15 s (432 k-points) and 20 s (192 k-points) on 4 vCPUs.", "PBEsol single point with band energies (8 atoms, 256 k-points, bands at 115 k-points): 11 s on 4 vCPUs (AMD EPYC).", "Together these used 6.5 vCPU-minutes."]}}